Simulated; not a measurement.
{"formula": "Ti5NbAl2", "space_group": "I4/mmm", "property": "orbital make-up of the electronic states", "method": {"name": "r²SCAN, with Löwdin's projections of the states", "program": "our DFT code", "known_error": "In our tests on 61 crystals, our DFT code and VASP agreed within 0.05 eV on a centre and 1 point on a share nine times in ten, but another choice of orbitals often changes a share by 10 to 60% of itself, and typically moves a centre by 0.1 eV, or by 0.3 for an early metal's d and 0.7 for a metal's p."}, "notes": ["Our DFT code projects the states on free atoms' orbitals, made orthogonal by Löwdin's method, and our own script averages over energy, so counts and shares are approximate.", "A shell's centre is the mean energy of the middle 80% of its filled states, over all its element's atoms, and its marks are the means around their 10% and 90% points. Its count includes its share of the bonds, so a formally empty shell has one too.", "Energies are from the Fermi level, and states are counted down to −17 eV. A shell may have gaps between its marks, so its centre is a mean and needn't be a level. Weight in a distant band can pull a mark far out, and the centre too.", "Densities of states are of both spins, and are converged to about 5%, except beside narrow peaks and in dips. Those at the Fermi level are averaged over about 0.1 eV, so beside a steep edge they take in its tail.", "The rest of the states lies in shells that aren't named, such as most elements' outer s, or in no orbital, as between the atoms. Most metals' empty p shells aren't projected on, so their neighbours' counts and shares take in part of that weight.", "The remaining notes are on the crystal's structure and ground state.", "r²SCAN can give a metal moments that are too large, or that the real one lacks, and can choose the wrong order."], "structure": {"cell": {"a": 4.639, "c": 12.582}, "sites": [["Ti", "2a", 0, 0, 0], ["Ti", "8g", 0, 0.5, 0.1235], ["Nb", "2b", 0, 0, 0.5], ["Al", "4e", 0, 0, 0.2508]], "relaxed_in": "r²SCAN", "starting_structure": "a calculated one from the Alexandria database"}, "values": {"filled_shells": {"Ti 3d": {"electrons_per_atom": 2.9, "centre_eV": -1.24, "lower_mark_eV": -3.0, "upper_mark_eV": -0.3}, "Nb 4d": {"electrons_per_atom": 4.5, "centre_eV": -1.38, "lower_mark_eV": -2.9, "upper_mark_eV": -0.4}, "Al 3p": {"electrons_per_atom": 2.5, "centre_eV": -2.45, "lower_mark_eV": -5.4, "upper_mark_eV": -0.6}}, "states_at_the_fermi_level_per_eV_per_atom": 0.7, "mean_states_per_eV_per_atom_in_ranges_from_the_fermi_level": {"−1.5 to 0 eV": 1.21, "−0.3 to 0 eV": 1.04, "0 to 0.3 eV": 0.76, "0 to 1.5 eV": 1.03}, "shares_at_the_fermi_level_percent": {"Ti 3d": 70, "Nb 4d": 11, "Al 3p": 9, "the rest": 10}, "states_at_the_fermi_level_per_eV_per_atom_of_its_element": {"Ti 3d": 0.78, "Nb 4d": 0.61, "Al 3p": 0.26}}, "ground_state": {"method": "r²SCAN", "program": "our DFT code", "energy_above_hull_meV_per_atom": 73, "magnetic_order": "antiferromagnetic"}, "notes_on_the_results": {"notes": ["Within 1.5 eV of the Fermi level the density of states, per eV and atom and averaged over about 0.1 eV, is highest (1.86) at +1.45 eV. Within 1.5 eV of the Fermi level it is lowest (0.68) at +0.05 eV."]}, "run_times": {"this_property": ["Our DFT code, r²SCAN single point with density of states (16 atoms, 192 k-points, 1,176-point k-mesh for the density of states, spin-polarised): 22 s on 16 vCPUs (AMD EPYC)."]}}